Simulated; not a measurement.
{"formula": "Hf3Ge2", "space_group": "P4/mbm", "property": "dilute substitutional solute", "of": {"solute": "Ga"}, "method": {"name": "r²SCAN supercell, relaxed in a fixed cell and corrected for its strain", "program": "dft", "known_error": "In pure non-magnetic metals, plain r²SCAN missed 22 measured heats of solution by 0.13 eV on average and up to 0.5, 32 changes of volume by 0.6 Å³ and up to 3.8, with transition metals' the worst, and 18 bindings with a vacancy by 0.07 eV and up to 0.2, and all three heats at saturation were 0.3 to 0.7 eV too high; no compound was checked."}, "notes": ["One atom of Ga took the place of one of Ge or Hf in a supercell of 60 atoms that repeats every 10.1 Å, and the atoms were relaxed in the fixed cell. Each of three unlike sites was calculated.", "An element's sites are numbered in the order in which the structure lists them.", "The values leave out spin–orbit coupling."], "structure": {"cell": {"a": 7.115, "c": 3.703}, "sites": [["Hf", "2a", 0, 0, 0], ["Hf", "4h", 0.1698, 0.6698, 0.5], ["Ge", "4g", 0.3692, 0.8692, 0]], "relaxed_in": "r²SCAN", "starting_structure": "a calculated one from the Materials Project"}, "values": {"replaces": "Ge", "heat_of_solution_from_its_element_eV": -0.6, "chemical_potential_of_the_replaced_atom_for_that_heat_from_its_element_eV": -1.13, "heat_of_solution_at_saturation_eV": 0.1, "change_of_volume_Å3_per_solute_atom": 0.7}, "ground_state": {"method": "r²SCAN", "program": "dft", "energy_above_hull_meV_per_atom": 0, "magnetic_order": "none"}, "notes_on_the_results": {"notes": ["Its heat of solution on Ge is −0.60 eV, counted from α-Ga (space group Cmce), so dissolving it gives off heat. That is for the growth of the host that favours the solute most, with a chemical potential, counted from the element at 0 K, of −1.13 eV for Ge, in equilibrium with solid Hf₂Ge from the Materials Project. The heat would be 0.97 eV on Hf1 and 2.00 eV on Hf2, in the growth that favours each. So those differences needn't be site preferences. The Ga prefers the site of Ge to that of Hf1 by 1.77 eV where the host is grown poorest in Ge, and the site of Ge to that of Hf1 by 1.25 eV where it is poorest in Hf. At saturation the heat on Ge is 0.10 eV, with chemical potentials, counted from the elements at 0 K, of −0.70 eV for Ga and −1.13 eV for Ge, in equilibrium with solid HfGa (structure by analogy) and solid Hf₂Ge from the Materials Project. That heat depends on how stable solid HfGa really is, for which only a predicted structure was used. The higher the heat at saturation, the less dissolves.", "With the Ga on Ge, relaxing moves the nearest atoms: 1 Ge by 0.03 Å inwards; 8 Hf by 0.01 Å outwards on average. The Ga stays on the site, and as nearest neighbours has 1 Ge at 2.58 Å and 8 Hf at 2.74 to 2.85 Å. By the cell's stress and the host's bulk modulus, each atom of Ga would swell the crystal by 0.7 Å³, or 4% of a mean atom's volume. This state has no moments, and no run started with one on the solute.", "On Hf1 the Ga would change the volume by −4.3 Å³, and has 4 Ge at 2.84 Å and 8 Hf at 3.21 Å. On Hf2 it would change the volume by +0.7 Å³, and has 6 Ge at 2.58 to 3.08 Å and 4 Hf at 3.08 Å.", "No site between the atoms was calculated. Each cell was relaxed again after the Ga had been pushed 0.3 Å off its place, so that no symmetry could hold it. That gained no more than 0.02 eV. A lower form may still have been missed. Zero-point motion and the entropy of vibrations are left out."]}, "run_times": {"this_property": ["Choice of a supercell: 2 s on 16 vCPUs (AMD EPYC).", "r²SCAN single point, 3 runs (10 atoms, 768 k-points): 25 to 27 s each on 4 vCPUs (AMD EPYC), summing to 78 s.", "r²SCAN single point, 3 runs (60 atoms, 128 k-points): 2.6 to 6.2 min each on 16 vCPUs (AMD EPYC), summing to 15 min.", "r²SCAN relaxation in a fixed cell, 9 runs (60 atoms, 3×3×3 k-mesh): from 39 s (5 steps) to 4.8 min (6 steps) on 16 vCPUs, summing to 23 min.", "Together these used 10 vCPU-hours.", "Its runs, timed or not, include those on the perfect crystal, but not any shared ones behind its elements' energies and its competing phases."]}}